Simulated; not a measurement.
{"formula": "In2Te3", "space_group": "Imm2", "property": "relaxed structure and formation energy", "method": {"name": "r²SCAN+rVV10", "program": "dft", "known_error": "On compounds with a large volume per atom in our tests, it missed measured formation enthalpies by 0.06 eV per atom and volumes by 1.7% on average. Its competing phases and elements may have used any of our builds. Put on one zero, their energies agreed within 0.13 meV per atom in nine of ten, but about one magnetic run in fifty ended in another state."}, "notes": ["A learned potential took the relaxation's first steps, and DFT finished it. No distortion of lower symmetry was looked for, except any that an order of spins or orbitals brings, so the crystal may be unstable against one.", "The values with spin–orbit coupling rest on a further run, with no atom moved. All the others leave it out.", "The hull is built from a list of measured and predicted phases of these elements, in the same method. Most of those were relaxed by a learned potential and then loosely by DFT, which in a few left the potential's cell as it was.", "A label such as Te1 counts that element's sites, in the structure's order.", "The formation energy is relative to fcc In and trigonal Te.", "The relaxed crystal is itself among the listed phases, one from the Materials Project.", "Without spin–orbit coupling, a narrow gap in r²SCAN+rVV10 of a compound of Sb, Te, Hg or Tl can be too wide as well as too narrow."], "caution": "Some of these results are doubtful; see the notes after them.", "values": {"formation_energy_eV_per_atom": -0.411, "energy_above_hull_meV_per_atom": 9, "cohesive_energy_eV_per_atom": 2.97, "band_gap_eV": 0.56, "gap_is_direct": false, "least_direct_gap_eV": 0.61, "density_g_per_cm3": 5.65, "volume_Å3_per_atom": 36.03, "magnetic_order": "none", "formation_energy_with_spin_orbit_eV_per_atom": -0.407, "band_gap_with_spin_orbit_eV": 0.53, "least_direct_gap_with_spin_orbit_eV": 0.53, "dimensions_of_bonding": 3, "is_polar": true, "nearest_neighbours_Å": {"In–Te": 2.73}, "neighbours": {"In": "4 Te (1 at 2.73, 1 at 2.83 and 2 at 2.85 Å) [InTe₄ tetrahedron, angles 100 to 113°]", "Te1": "2 In at 2.73 Å (101° apart)", "Te2": "3 In (1 at 2.83 and 2 at 2.85 Å)"}, "lowest_mixture_of_other_formulas": [{"formula": "In7Te10", "space_group": "R32", "share_of_atoms": 0.907, "formation_energy_eV_per_atom": -0.424, "structure_is_from": "the Materials Project"}, {"formula": "In2Te5", "space_group": "I4/m", "share_of_atoms": 0.093, "formation_energy_eV_per_atom": -0.309, "structure_is_by_analogy": true}], "energy_above_that_mixture_meV_per_atom": 2}, "measured": ["Measured on In2Te3 (F-43m): band gap 1.2 eV.", "Measured on In2Te3 (sphalerite, F-43m): band gap 1.04 eV.", "Measured on In2Te3 (defect zincblende, F-43m): band gap 1.12 eV.", "Measured on In2Te3 (F-43m): cohesive energy 2.72 eV per atom (heats of formation).", "Measured on In2Te3 (sphalerite, F-43m): density 5.8 g/cm³ (high-temperature form).", "Measured on In2Te3 (F-43m): density 5.75 g/cm³.", "Measured on In2Te3 (β, sphalerite, F-43m): density 5.73 g/cm³.", "Measured on In2Te3 (F-43m): formation enthalpy -47.4 kcal/mol (298 K, combustion calorimetry).", "Measured on In2Te3 (β, F-43m): formation enthalpy -199 kJ/mol.", "Measured on In2Te3 (F-43m): formation enthalpy -47 kcal/mol, or -0.408 eV/atom (298 K).", "Measured on In2Te3 (F-43m): smallest direct gap 1.14 eV (298 K).", "Measured on In2Te3 (F-43m): volume 35.18 Å³/atom (diffraction)."], "structure": {"cell": {"a": 4.377, "b": 13.178, "c": 6.247}, "sites": [["In", "4d", 0, 0.16, 0], ["Te", "2a", 0, 0, 0.2784], ["Te", "4d", 0, 0.3502, 0.2085]], "relaxed_in": "r²SCAN+rVV10", "before_relaxation": {"source": "a calculated one from the Materials Project", "space_group": "Imm2", "cell": {"a": 4.474, "b": 13.414, "c": 6.449}, "sites": [["In", "4d", 0, 0.1613, 0], ["Te", "2a", 0, 0, 0.2669], ["Te", "4d", 0, 0.3476, 0.2166]]}}, "notes_on_the_results": {"notes": ["With a gap as narrow as this crystal's, r²SCAN+rVV10 can put the wrong valley lowest, as it does in Ge.", "Through its 4 Te, In shares corners with 7 In (In–Te–In 100 to 105°).", "The crystal lies 9 meV per atom above another structure of this formula, one from our own calculations in space group Cc. That structure has a formation energy of −0.420 eV per atom and 36.0 Å³ per atom, and is listed with 10 atoms in its primitive cell. On its own mesh of k-points, that structure's gap is 1.0 eV in r²SCAN+rVV10 (a full calculation, which looks between those k-points, may find it up to 1 eV narrower, or closed).", "No moments survive from a start with parallel spins.", "The band gap is indirect, from the zone-boundary point k = (0, 1, 0) to Γ. The least direct gap lies at Γ. Here k is in the reciprocal axes of the conventional cell."]}, "run_times": {"relaxation_and_ground_state": ["The learned potential PET-MAD, first guess at the structure, which DFT may not use (5 atoms): 16 s on 4 vCPUs (AMD EPYC).", "r²SCAN+rVV10 single point, 2 runs (5 atoms): 7 s (64 k-points) and 11 s (48 k-points, spin-polarised) on 4 vCPUs (AMD EPYC).", "r²SCAN+rVV10 relaxation (5 atoms, 120 k-points, 6 steps): 16 s on 4 vCPUs (AMD EPYC).", "r²SCAN+rVV10 relaxation (5 atoms, 192 k-points, 2 steps): 6 s on 16 vCPUs (AMD EPYC).", "r²SCAN+rVV10 single point with band energies, 2 runs (5 atoms, 135 k-points): 10 s (bands at 15 k-points) and 21 s (bands at 110 k-points) on 4 vCPUs (AMD EPYC).", "r²SCAN+rVV10+SOC single point with band energies (5 atoms, 64 k-points, bands at 9 k-points): 19 s on 4 vCPUs (AMD EPYC).", "Together these used 8.3 vCPU-minutes."]}}